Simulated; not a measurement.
{"formula": "NaSr2ReN4", "space_group": "P2_1/m", "property": "relaxed structure and formation energy", "method": {"name": "r²SCAN", "program": "dft", "known_error": "On compounds other than oxides and halides in our tests, it missed measured formation enthalpies by 0.06 eV per atom and volumes by 1.6% on average. Its competing phases and elements may have used any of our builds. Put on one zero, their energies agreed within 0.13 meV per atom in nine of ten, but about one magnetic run in fifty ended in another state."}, "notes": ["A learned potential took the relaxation's first steps, and DFT finished it. No distortion of lower symmetry was looked for, except any that an order of spins or orbitals brings, so the crystal may be unstable against one.", "The values with spin–orbit coupling rest on a further run, with no atom moved. All the others leave it out.", "The hull is built from a list of measured and predicted phases of these elements, in the same method. Most of those were relaxed by a learned potential and then loosely by DFT, which in a few left the potential's cell as it was.", "In our tests the cohesive energies of 22 transition metals missed by 0.4 eV per atom on average, and a compound carries its elements' errors in proportion.", "A label such as Sr1 counts that element's sites, in the structure's order.", "The formation energy is relative to bcc Na, fcc Sr (ferromagnetic in r²SCAN, unlike the real metal; the moments lower that metal by about 8 meV per Sr atom), hcp Re and N₂ molecules.", "Our list of phases has no other structure of this formula, so none was compared.", "The gap in r²SCAN is typically 20 to 30% too narrow, by our tests."], "structure": {"cell": {"a": 6.165, "b": 5.992, "c": 7.216, "beta": 103.4}, "sites": [["Na", "2e", 0.2371, 0.25, 0.3096], ["Sr", "2e", 0.7609, 0.25, 0.458], ["Sr", "2e", 0.7721, 0.25, 0.9634], ["Re", "2e", 0.2365, 0.25, 0.7939], ["N", "2e", 0.3827, 0.25, 0.04], ["N", "2e", 0.4392, 0.25, 0.6439], ["N", "4f", 0.0501, 0.0106, 0.7444]], "relaxed_in": "r²SCAN", "before_relaxation": {"source": "a calculated one from the Open Quantum Materials Database", "space_group": "P2_1/m", "cell": {"a": 6.217, "b": 6.034, "c": 7.081, "beta": 105.06}, "sites": [["Na", "2e", 0.2288, 0.25, 0.3121], ["Sr", "2e", 0.7476, 0.25, 0.4422], ["Sr", "2e", 0.7766, 0.25, 0.9532], ["Re", "2e", 0.2413, 0.25, 0.8017], ["N", "2e", 0.4018, 0.25, 0.0565], ["N", "2e", 0.4373, 0.25, 0.6437], ["N", "4f", 0.0519, 0.0108, 0.7509]]}}, "values": {"formation_energy_eV_per_atom": -0.925, "energy_above_hull_meV_per_atom": 0, "cohesive_energy_eV_per_atom": 4.84, "band_gap_eV": 2.52, "gap_is_direct": true, "least_direct_gap_eV": 2.52, "density_g_per_cm3": 5.64, "volume_Å3_per_atom": 16.21, "magnetic_order": "none", "formation_energy_with_spin_orbit_eV_per_atom": -0.916, "band_gap_with_spin_orbit_eV": 2.53, "least_direct_gap_with_spin_orbit_eV": 2.53, "dimensions_of_bonding": 3, "is_polar": false, "nearest_neighbours_Å": {"Re–N": 1.8, "Na–N": 2.32, "Sr–N": 2.59}, "neighbours": {"Na": "4 N (1 at 2.32, 2 at 2.33 and 1 at 2.44 Å) [NaN₄, with angles of 84, 107, 111 and 128°]", "Sr1": "8 N (5 at 2.59 to 2.79 and 3 at 3.26 to 3.36 Å), 4 Na (1 at 3.16, 1 at 3.35 and 2 at 3.43 Å) and 1 Re at 3.34 Å", "Sr2": "8 N at 2.59 to 3.14 Å [1 more N at 3.68 Å]", "Re": "4 N (1 at 1.80, 2 at 1.82 and 1 at 1.83 Å) [ReN₄ tetrahedron, angles 104 to 112°]", "N1": "1 Re at 1.80 Å, 1 Na at 2.32 Å and 4 Sr (1 at 2.59, 2 at 3.14 and 1 at 3.36 Å)", "N2": "1 Re at 1.83 Å, 1 Na at 2.44 Å and 4 Sr (1 at 2.64, 1 at 2.71 and 2 at 3.26 Å)", "N3": "1 Re at 1.82 Å, 1 Na at 2.33 Å and 4 Sr at 2.59 to 2.96 Å"}, "shortest_distances_of_other_pairs_Å": {"Sr–Re": 3.24, "Na–Re": 3.5, "Sr–Sr": 3.59}, "lowest_mixture_of_other_formulas": [{"formula": "Sr3ReN4", "space_group": "P-1", "share_of_atoms": 0.429, "formation_energy_eV_per_atom": -0.969, "structure_is_by_analogy": true}, {"formula": "Na7Re2N7", "space_group": "P1", "share_of_atoms": 0.286, "formation_energy_eV_per_atom": -0.441, "structure_is_from": "our own calculations"}, {"formula": "Sr5Re2N7", "space_group": "P-1", "share_of_atoms": 0.25, "formation_energy_eV_per_atom": -0.956, "structure_is_by_analogy": true}, {"formula": "N2", "space_group": "Pa-3", "share_of_atoms": 0.036, "formation_energy_eV_per_atom": -0.016, "structure_is_from": "the Materials Project"}], "energy_above_that_mixture_meV_per_atom": -144}, "notes_on_the_results": {"notes": ["Through its 4 N, Na shares edges with 7 Sr, and corners with 2 Sr and 4 Re. Through its 8 N, Sr1 shares faces with 2 Sr, edges with 4 Na, 6 Sr and 3 Re, and corners with 6 Sr and 2 Re. Through its 8 N, Sr2 shares faces with 2 Sr, edges with 3 Na, 6 Sr and 4 Re, and corners with 2 Na and 6 Sr. Through its 4 N, Re shares edges with 7 Sr, and corners with 4 Na and 2 Sr.", "The relaxed crystal is itself among the listed phases, one built by analogy with a form of LiSr₂ReN₄.", "No moments survive from a start with parallel spins.", "The band gap is direct, at Γ."]}, "run_times": {"relaxation_and_ground_state": ["The learned potential PET-MAD, first guess at the structure, which DFT may not use (16 atoms): 10 s on 4 vCPUs (AMD EPYC).", "r²SCAN single point, 2 runs (16 atoms): 10 s (24 k-points) and 19 s (36 k-points, spin-polarised) on 4 vCPUs (Intel Xeon).", "r²SCAN single point (16 atoms, 150 k-points): 12 s on 16 vCPUs (Intel Xeon).", "r²SCAN relaxation (16 atoms, 36 k-points, 6 steps): 10 s on 16 vCPUs (Intel Xeon).", "r²SCAN single point with band energies (16 atoms, 36 k-points, bands at 99 k-points): 15 s on 16 vCPUs (Intel Xeon).", "r²SCAN single point with band energies (16 atoms, 36 k-points, bands at 15 k-points): 15 s on 4 vCPUs (Intel Xeon).", "r²SCAN+SOC single point with band energies (16 atoms, 24 k-points, bands at 12 k-points): 7 s on 16 vCPUs (Intel Xeon).", "Together these used 15 vCPU-minutes."]}}